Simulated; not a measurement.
{"material": "amorphous SiO₂/largely crystalline HfO₂ with an oxide layer of 75% Sr and 25% Ca", "family": "dipole layers between amorphous silica and largely crystalline hafnia", "design": {"dopant": "Sr", "codopant": "Ca", "share": 25}, "added_cations_1e14_per_cm2": {"Ca": 1.81, "Sr": 5.44}, "method": "Learned potentials made this structure. NEP89 quenched the two films, and PET-MAD relaxed them, and then, with every mass set to 25 u, melted the middle of the stack at 5000 K, held it at 3200 K for 4.5 ps, cooled it to 1400 K in 9 ps and then to 100 K, and relaxed it. r²SCAN at 500 eV (PAW, Γ point, dipole correction) then relaxed it for up to 12 steps, towards 0.12 eV/Å. Atoms tagged 0 stayed where the potentials put them, and those tagged 2 moved as one body. The undoped stacks' and crystalline oxides' values were calculated beforehand in the DFT code, with the same PAW files. A threshold shift is the vacuum step of a blank, which is the same stack with a layer of HfO₂, less this stack's.", "check_against_measurements": "This method missed its check: for six elements, differences between mean shifts were 0.32 V off, where 0.25 was allowed and predicting no change gives 0.44. That supports a large change's direction, and not its size. The other quantities are unchecked. No measured shift was compared for Ca. Measured with Sr alone, in other stacks: the most negative of five caps of unknown dose (Kirsch et al., Applied Physics Letters, 2008), whose shifts were 0.25 to 0.6 V in size (Sivasubramani et al., VLSI Symposium 2007).", "limits": "There is no silicon channel, gate metal or fixed charge, and the layer was put at the interface by hand. The potentials have no explicit long-range electrostatics. PET-MAD's energies favour large dipoles more than r²SCAN's do, so it probably exaggerates differences between layers. The slab's free faces can set its gap. The melt's height is fixed by an assumed volume for each oxide, which the added thickness mostly repeats.", "note": "This is one small glass. Its step scatters from glass to glass by 0.6 to 1.2 V, depending on the layer, so only the mean of many is a prediction. A state's shares are as the DFT code divides it among the atoms, and another division would give other shares.", "zero_of_the_shifts": "The blank only adds HfO₂ to HfO₂, which should shift nothing, yet its vacuum step lies 0.26 ± 0.05 V from that of the stack with no layer, for an unknown cause. So the zero of these shifts is unsure by about that much, and those from the blank were mostly more negative than the measured ones.", "threshold_shift_of_all_cells_V": {"mean": -1.085, "standard_error": 0.088, "cells": 127, "mean_from_the_stack_with_no_layer": -0.816}, "r2SCAN": {"vacuum_step_hafnia_less_silica_eV": -0.871, "slab_gap_eV": 4.077, "highest_filled_state_shares": {"O": 0.94, "Si": 0.01, "Hf": 0.04, "Sr": 0.02, "Ca": 0.0}, "lowest_empty_state_shares": {"O": 0.39, "Si": 0.0, "Hf": 0.61, "Sr": 0.0, "Ca": 0.0}, "threshold_shift_V": -1.128, "largest_force_left_eV_per_angstrom": 0.569, "dopants": {"Ca": {"effective_coordination_number": 4.69, "oxygen_bond_angstrom": 2.307, "share_of_its_oxygens_on_Si": 0.78, "share_of_its_oxygens_on_Hf": 0.33}, "Sr": {"effective_coordination_number": 4.6, "oxygen_bond_angstrom": 2.487, "share_of_its_oxygens_on_Si": 0.55, "share_of_its_oxygens_on_Hf": 0.5}}, "Si_O_Si_bridges": 43, "oxygens_on_one_Si": 10, "O_O_bonds": 0}, "HSE06_on_that_structure": {"vacuum_step_hafnia_less_silica_eV": -1.011, "slab_gap_eV": 5.072}, "structure_from_the_learned_potentials": {"cell_angstrom": [10.5, 10.5, 29.0], "elements": "O O O O Si O O Si O O O Si O O Si O O Si O O O O O O O O O O Si O Si O Si O O Si O Si O O O O Si O Si O O Si O O Si Si Si O O Si O O O O O Si Si O Si Si O Si Si Si O O O O O O O O O O O Hf Hf O Hf Hf O O O O O O O O O O O O O Hf O Hf O Hf O O O Hf O O O O Hf O O O O O Hf O Hf O Hf Hf Hf Hf Hf Hf Hf Hf O O O Hf Hf O O Hf O O O Hf O Hf O Sr Sr Sr O O O Sr Sr O Ca Sr O Ca O O", "tags": "1011110101001111001100110100100110001000100101010101011100000001010010011121111122212121112221212222221212111222111122121121111121221222222211121111111111111111", "positions_angstrom": [[2.232, 2.301, 13.91], [8.316, 8.392, 5.462], [4.714, 5.925, 14.114], [1.563, 4.757, 13.361], [1.691, 3.265, 12.762], [8.966, 4.74, 12.26], [6.318, 6.711, 5.283], [3.066, 3.131, 9.945], [1.421, 1.264, 5.537], [6.24, 0.664, 10.547], [6.534, 1.057, 5.962], [5.37, 5.598, 5.975], [3.918, 9.918, 10.249], [3.758, 4.698, 9.552], [8.529, 8.793, 11.488], [0.228, 2.794, 12.127], [9.181, 1.003, 5.603], [1.27, 0.757, 8.834], [7.836, 10.002, 12.315], [8.163, 2.12, 11.789], [0.269, 9.429, 5.738], [5.67, 9.144, 5.77], [8.177, 7.356, 12.209], [3.489, 7.467, 9.138], [2.613, 5.385, 7.578], [6.645, 5.357, 11.135], [7.86, 4.992, 8.139], [8.038, 2.604, 7.32], [4.092, 7.365, 14.662], [3.978, 0.631, 5.738], [2.709, 4.539, 6.194], [9.084, 6.166, 10.108], [3.59, 8.316, 10.546], [3.137, 3.019, 6.491], [5.168, 0.045, 8.035], [8.206, 8.943, 8.362], [0.872, 10.283, 9.992], [0.126, 0.5, 6.121], [1.202, 4.577, 5.602], [2.591, 0.856, 7.907], [1.672, 2.333, 9.509], [9.595, 8.329, 7.784], [6.825, 8.054, 6.045], [4.541, 7.631, 11.568], [2.78, 1.459, 6.406], [4.278, 2.06, 9.68], [8.992, 4.563, 5.8], [8.079, 5.874, 11.418], [10.44, 6.802, 5.809], [2.85, 3.419, 11.546], [10.389, 5.257, 6.282], [1.066, 9.598, 11.452], [3.793, 6.082, 8.419], [10.127, 8.85, 11.723], [9.392, 3.616, 9.929], [7.008, 0.95, 11.988], [3.939, 5.173, 5.306], [8.042, 10.459, 7.797], [7.034, 8.044, 7.674], [0.086, 0.824, 7.733], [4.993, 6.322, 7.376], [9.786, 8.22, 6.168], [7.77, 4.099, 6.79], [8.115, 8.904, 9.951], [9.235, 4.966, 9.009], [4.913, 0.555, 9.586], [6.305, 4.276, 6.131], [5.329, 0.082, 6.412], [9.298, 3.276, 11.535], [7.97, 1.132, 6.685], [10.423, 5.112, 7.917], [2.029, 8.302, 11.121], [1.505, 10.388, 12.718], [9.904, 3.596, 20.027], [5.798, 7.068, 23.662], [4.746, 8.912, 18.064], [1.918, 3.549, 19.706], [9.702, 1.805, 18.028], [4.631, 3.532, 20.049], [4.714, 1.702, 18.046], [8.56, 1.816, 21.9], [1.84, 8.813, 23.289], [4.426, 0.064, 22.189], [3.971, 6.928, 16.271], [9.674, 3.566, 22.189], [6.013, 5.139, 19.666], [5.838, 5.311, 21.706], [10.028, 5.241, 17.89], [2.056, 7.0, 19.778], [7.154, 3.341, 19.534], [8.239, 7.062, 23.715], [2.988, 0.064, 23.713], [3.311, 5.315, 21.901], [7.639, 8.466, 18.69], [0.547, 7.066, 23.661], [4.064, 3.602, 16.246], [5.798, 3.564, 23.664], [0.59, 8.812, 21.704], [2.988, 3.564, 23.717], [1.839, 5.314, 23.289], [8.239, 0.063, 23.713], [7.092, 8.813, 23.29], [2.256, 5.306, 17.813], [1.84, 1.812, 23.289], [7.543, 5.659, 18.531], [0.588, 5.315, 21.703], [8.168, 7.085, 16.106], [0.861, 8.787, 19.518], [4.991, 7.092, 19.98], [3.311, 1.815, 21.9], [8.562, 8.813, 21.9], [8.559, 5.315, 21.899], [8.907, 7.07, 17.902], [7.134, 0.313, 19.396], [4.773, 5.27, 18.19], [7.822, 0.117, 16.44], [8.239, 3.566, 23.716], [5.838, 1.806, 21.707], [3.493, 7.077, 18.236], [0.588, 1.805, 21.705], [3.416, 3.521, 18.12], [4.654, 0.066, 20.106], [7.091, 1.812, 23.291], [5.959, 8.98, 19.601], [3.332, 10.493, 17.968], [0.866, 5.298, 19.503], [0.747, 1.83, 19.495], [8.664, 3.693, 18.196], [4.425, 3.565, 22.193], [5.841, 1.791, 19.67], [2.988, 7.064, 23.714], [5.839, 8.812, 21.706], [1.913, 0.102, 19.564], [9.676, 0.065, 22.188], [7.091, 5.314, 23.291], [3.311, 8.814, 21.9], [0.548, 3.566, 23.659], [4.426, 7.066, 22.19], [5.798, 0.065, 23.662], [0.547, 0.064, 23.661], [9.924, 0.011, 20.021], [8.687, 10.38, 18.175], [7.49, 3.444, 16.659], [9.676, 7.065, 22.188], [10.07, 8.87, 17.861], [5.88, 1.817, 15.816], [6.169, 5.447, 16.136], [3.75, 10.454, 13.565], [2.23, 8.699, 17.939], [3.284, 0.2, 16.022], [2.026, 1.913, 17.781], [1.158, 1.135, 15.603], [7.376, 8.936, 14.787], [5.077, 8.62, 14.485], [2.714, 5.054, 15.328], [0.737, 6.839, 12.894], [9.983, 7.063, 19.938], [4.641, 5.444, 11.902], [2.554, 7.491, 14.173], [6.052, 1.143, 13.254]]}, "structure_after_r2SCAN": {"cell_angstrom": [10.5, 10.5, 29.0], "elements": "O O O O Si O O Si O O O Si O O Si O O Si O O O O O O O O O O Si O Si O Si O O Si O Si O O O O Si O Si O O Si O O Si Si Si O O Si O O O O O Si Si O Si Si O Si Si Si O O O O O O O O O O O Hf Hf O Hf Hf O O O O O O O O O O O O O Hf O Hf O Hf O O O Hf O O O O Hf O O O O O Hf O Hf O Hf Hf Hf Hf Hf Hf Hf Hf O O O Hf Hf O O Hf O O O Hf O Hf O Sr Sr Sr O O O Sr Sr O Ca Sr O Ca O O", "tags": "1011110101001111001100110100100110001000100101010101011100000001010010011121111122212121112221212222221212111222111122121121111121221222222211121111111111111111", "positions_angstrom": [[2.131, 2.788, 14.015], [8.316, 8.392, 5.462], [4.912, 5.666, 13.784], [1.611, 5.1, 13.074], [1.637, 3.542, 12.687], [8.758, 4.685, 12.246], [6.318, 6.711, 5.283], [3.062, 3.136, 9.93], [1.421, 1.264, 5.537], [6.315, 0.636, 10.424], [6.534, 1.057, 5.962], [5.37, 5.598, 5.975], [3.903, 9.993, 10.205], [3.763, 4.701, 9.517], [8.62, 8.76, 11.477], [0.214, 2.931, 12.122], [9.181, 1.003, 5.603], [1.27, 0.757, 8.834], [7.914, 9.988, 12.256], [8.213, 2.066, 11.722], [0.269, 9.429, 5.738], [5.67, 9.144, 5.77], [8.206, 7.346, 12.187], [3.491, 7.463, 9.142], [2.613, 5.385, 7.578], [6.618, 5.496, 10.918], [7.86, 4.992, 8.139], [8.038, 2.604, 7.32], [4.517, 7.126, 14.464], [3.978, 0.631, 5.738], [2.709, 4.539, 6.194], [9.125, 6.16, 10.103], [3.622, 8.388, 10.496], [3.137, 3.019, 6.491], [5.168, 0.045, 8.035], [8.206, 8.943, 8.362], [0.915, 10.339, 10.062], [0.126, 0.5, 6.121], [1.202, 4.577, 5.602], [2.591, 0.856, 7.907], [1.673, 2.355, 9.47], [9.595, 8.329, 7.784], [6.825, 8.054, 6.045], [4.675, 7.825, 11.506], [2.78, 1.459, 6.406], [4.302, 2.095, 9.665], [8.992, 4.563, 5.8], [8.054, 5.895, 11.355], [10.44, 6.802, 5.809], [2.835, 3.433, 11.515], [10.389, 5.257, 6.282], [1.132, 9.608, 11.516], [3.793, 6.082, 8.419], [10.205, 8.834, 11.812], [9.384, 3.611, 9.906], [7.073, 0.893, 11.867], [3.939, 5.173, 5.306], [8.042, 10.459, 7.797], [7.034, 8.044, 7.674], [0.086, 0.824, 7.733], [4.993, 6.322, 7.376], [9.786, 8.22, 6.168], [7.77, 4.099, 6.79], [8.212, 8.888, 9.945], [9.235, 4.966, 9.009], [4.932, 0.595, 9.557], [6.305, 4.276, 6.131], [5.329, 0.082, 6.412], [9.262, 3.297, 11.508], [7.97, 1.132, 6.685], [10.423, 5.112, 7.917], [2.118, 8.365, 11.15], [1.589, 10.343, 12.834], [10.558, 3.349, 19.568], [6.473, 6.798, 23.221], [5.411, 8.697, 17.607], [2.595, 3.277, 19.352], [10.368, 1.558, 17.572], [5.32, 3.246, 19.615], [5.351, 1.403, 17.618], [9.236, 1.547, 21.458], [2.516, 8.544, 22.847], [5.102, -0.205, 21.748], [4.548, 6.589, 16.01], [10.35, 3.297, 21.748], [6.725, 4.855, 19.215], [6.514, 5.041, 21.265], [10.714, 4.969, 17.423], [2.693, 6.711, 19.42], [7.806, 3.051, 18.987], [8.915, 6.793, 23.273], [3.663, -0.206, 23.271], [3.987, 5.045, 21.459], [8.259, 8.21, 18.074], [1.222, 6.796, 23.219], [4.733, 3.364, 15.862], [6.473, 3.294, 23.222], [1.266, 8.543, 21.262], [3.664, 3.294, 23.275], [2.515, 5.044, 22.847], [8.915, -0.206, 23.271], [7.768, 8.543, 22.848], [2.911, 5.006, 17.468], [2.516, 1.542, 22.847], [8.207, 5.419, 18.009], [1.264, 5.045, 21.261], [9.299, 6.92, 15.514], [1.526, 8.526, 19.104], [5.673, 6.83, 19.535], [3.986, 1.546, 21.458], [9.238, 8.544, 21.458], [9.235, 5.046, 21.457], [9.629, 6.812, 17.457], [7.801, 0.024, 18.975], [5.452, 4.974, 17.791], [8.525, -0.04, 16.036], [8.914, 3.296, 23.274], [6.514, 1.536, 21.265], [4.147, 6.782, 17.92], [1.263, 1.536, 21.263], [4.079, 3.238, 17.748], [5.329, -0.21, 19.677], [7.766, 1.543, 22.849], [6.622, 8.721, 19.131], [3.926, 10.232, 17.515], [1.516, 5.003, 19.088], [1.398, 1.588, 19.069], [9.327, 3.44, 17.678], [5.101, 3.296, 21.751], [6.497, 1.499, 19.24], [3.664, 6.794, 23.272], [6.514, 8.542, 21.264], [2.553, -0.148, 19.122], [10.352, -0.205, 21.746], [7.767, 5.044, 22.849], [3.986, 8.544, 21.458], [1.223, 3.296, 23.217], [5.102, 6.796, 21.748], [6.474, -0.204, 23.22], [1.223, -0.205, 23.219], [10.575, -0.242, 19.585], [9.36, 10.125, 17.769], [8.186, 3.236, 16.127], [10.352, 6.795, 21.746], [10.761, 8.636, 17.44], [6.491, 1.587, 15.433], [6.636, 5.086, 15.624], [4.095, 9.868, 13.292], [2.905, 8.393, 17.582], [3.681, -0.06, 15.617], [2.665, 1.699, 17.388], [1.489, 0.918, 15.241], [7.852, 8.657, 14.676], [5.632, 8.268, 14.277], [3.145, 4.655, 15.001], [0.742, 7.132, 13.694], [10.618, 6.802, 19.465], [4.604, 5.555, 11.639], [3.012, 7.599, 14.101], [6.058, 1.07, 13.072]]}, "run_times": ["melt and quench of 2 cells with the learned potential PET-MAD, 64 runs (160 atoms): 2,532 to 5,174 s each on 4 vCPUs (AMD EPYC, Intel Xeon).", "r²SCAN relaxation, 127 runs (160 atoms): 103 to 1,049 s each on 16 vCPUs (AMD EPYC, Intel Xeon).", "HSE06 single point, 4 runs (160 atoms): 415 to 643 s each on 16 vCPUs (AMD EPYC)."]}